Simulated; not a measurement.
{"formula": "Tm6FeSb2", "space_group": "P-62m", "property": "surface energy and work function", "of": {"face": "(1 0 -1 0)", "termination": "Tm, with Sb at 0.44 Å beneath it as cut"}, "method": {"name": "r²SCAN+rVV10 on a slab", "program": "our DFT code", "known_error": "In our r²SCAN tests on four faces of Fe and Ni, work functions were 0.25 to 1.0 eV too low, and Fe's mean surface energy matched measurement; other magnets' are untested."}, "notes": ["The slab was started in the crystal's magnetic order, and no other was tried at the face.", "The surface stress is rough: in our test on one face of a metal, it went from 0.8 to 1.9 N/m with the mesh and the thickness.", "The moments are sizes, for each element's outermost atoms, however deep those lie. Each is within a sphere whose radius is about 0.4 of its atom's shortest bond, so a change in that bond at the face changes the value by that alone.", "The cut breaks 18.3 Tm–Sb (3.13 to 3.20 Å) and 12.2 Tm–Tm (3.58 Å) bonds per nm², for the two new faces together.", "The slab is bare and stoichiometric. A learned potential (PET-OMat) chose its cut and starting positions, from which r²SCAN+rVV10 relaxed it. A reconstruction may have been missed, and no other thickness was tried.", "The values leave out spin–orbit coupling.", "The remaining notes are on the crystal's structure and ground state.", "Tm is calculated as trivalent, with its 4f electrons held in the core, so their moment and levels are left out. Its PAW file is pslibrary's, regenerated with an added f projector that was set by agreement with VASP.", "The ground state's values with spin–orbit coupling are our DFT code's without it, plus the changes that VASP finds in r²SCAN, since our DFT code can't add it with our PAW files that hold 4f electrons in the core.", "r²SCAN+rVV10 can give a metal moments that are too large, or that the real one lacks, and can choose the wrong order."], "values": {"surface_energy_J_per_m2": 1.14, "work_function_eV": 3.24, "tensile_surface_stress_averaged_over_directions_N_per_m": 0.0, "outer_atoms_move_out_from_slab_middle_A": {"Tm": -0.19}, "moment_within_spheres_of_topmost_atoms_μB": {"Fe": 2.38}, "their_moment_within_spheres_in_the_crystal_μB": {"Fe": 2.45}}, "structure": {"cell": {"a": 8.023, "c": 4.097}, "sites": [["Tm", "3f", 0.3967, 0, 0], ["Tm", "3g", 0.763, 0, 0.5], ["Fe", "1a", 0, 0, 0], ["Sb", "2d", "1/3", "2/3", 0.5]], "relaxed_in": "r²SCAN+rVV10", "starting_structure": "a measured one from the Crystallography Open Database", "slab": {"atoms": 18, "thickness_A": 13.9, "surface_cell": {"a": 4.1, "b": 8.02, "gamma": 90.0}}}, "ground_state": {"method": "r²SCAN+rVV10", "program": "our DFT code", "energy_above_hull_meV_per_atom": 0, "magnetic_order_without_4f_moments": "ferromagnetic"}, "run_times": {"this_property": ["The learned potential PET-OMat, first guess at the structure, which DFT may not use (9 atoms): 7 s on 4 vCPUs (AMD EPYC).", "The learned potential PET-OMat, screening and relaxations of candidate slabs, 3 runs (at most 96 atoms): from 22 s (1 face) to 2.3 min (10 faces) on 16 vCPUs (Intel Xeon), summing to 3.4 min.", "Our DFT code, r²SCAN+rVV10 relaxation in a fixed cell, 3 runs (spin-polarised, cell with vacuum): from 2.5 min (18 atoms, 45 k-points, 5 steps) to 4.3 min (27 atoms, 27 k-points, 5 steps) on 16 vCPUs (AMD EPYC), summing to 9.3 min.", "Our DFT code, r²SCAN+rVV10 single point, 6 runs (spin-polarised): from 48 s (9 atoms, 784 k-points) to 5.7 min (27 atoms, 56 k-points, cell with vacuum) on 16 vCPUs (AMD EPYC), summing to 17 min.", "Together these used 8.0 vCPU-hours.", "These runs were for 3 cuts of its faces together."]}}